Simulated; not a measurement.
{"formula": "LaCuS2", "space_group": "P2_1/c", "property": "point defect", "of": {"defect": "Zr on La's site"}, "method": {"name": "r²SCAN supercell at one k-point, searched from several starting structures in PBEsol, corrected for its size, and set against HSE06's band edges", "program": "VASP 6.6.1, with our DFT code for the band edges and the permittivity, and pydefect 0.10.1 for the correction", "known_error": "Twenty donors' levels were 0.15 eV from measured ones on average, but the seven deeper than 0.1 eV were 0.4 off and the worst 1.4; formation energies were 0.5 eV off for Schottky and Frenkel pairs, nearly all in halides, and a like calculation of neutral oxygen vacancies was 0.8 eV off."}, "notes": ["Charges from +1 to −3 were calculated, in a supercell of 48 atoms whose images lie 9.9 Å apart. There, at one mean-value k-point, away from Γ, VASP relaxed 20 defect structures with PBEsol, and then, with r²SCAN, the best at each charge that the defect held. A relaxation stops, often at its first step in the second functional, once it is predicted to gain under 4 meV more in the first or 8 meV in the second, and that gain is counted. One that runs out of steps may have up to 50 meV left. The size correction (after Kumagai and Oba) uses a static permittivity of 16.2 to 20.0 by axis.", "The remaining notes are on the crystal's structure and ground state.", "A real form can lie above another if it is made at high pressure or temperature. DFT can also misrank two forms, as r²SCAN puts rutile above anatase, and hcp Co above bcc.", "r²SCAN puts Cu's and Ag's filled d levels too high, so such a compound's gap is typically 0.6 to 1.1 eV too narrow, and can close."], "caution": "Some of these results are doubtful; see the notes after them.", "values": {"host_band_gap_eV": 2.19, "stable_charges": [1, 0], "further_charges_may_be_stable": true, "transition_levels": [{"charges": "+1/0", "above_valence_band_eV": 1.66, "below_conduction_band_eV": 0.53, "kind": "electron localised at the defect"}], "formation_energy_with_fermi_level_at_valence_band_top_eV": {"+1": -0.05, "0": 1.61, "-1": 3.85, "-2": 6.07, "-3": 8.44}, "formation_energy_with_fermi_level_in_mid_gap_eV": 1.05, "growth_for_these_energies": {"favours_the_defect": "most", "chemical_potentials_from_elements_at_0_K_eV": {"Zr": -4.14, "La": -5.4}, "in_equilibrium_with": ["elemental Cu", "solid Cu₂ZrS₃ (structure by analogy)", "solid La₂ZrS₅ from the Materials Project"]}, "unpaired_electrons": {"+1": 0, "0": 1}, "capture_of_a_carrier": {"charge_before": 0, "captures": "hole", "zero_phonon_line_eV": 1.66, "relaxation_energy_eV": 0.21, "mean_phonon_energy_meV": 29, "huang_rhys_factor": 7.4, "classical_barrier_to_nonradiative_capture_eV": 2.48, "emission_peak_if_radiative_eV": 1.45, "emission_width_at_300_K_eV": 0.26}}, "structure": {"cell": {"a": 6.618, "b": 7.311, "c": 6.929, "beta": 98.05}, "sites": [["La", "4e", 0.1898, 0.0534, 0.301], ["Cu", "4e", 0.4258, 0.6608, 0.4496], ["S", "4e", 0.092, 0.7261, 0.4984], ["S", "4e", 0.4156, 0.1173, 0.725]], "relaxed_in": "r²SCAN", "starting_structure": "a measured one from the Crystallography Open Database"}, "ground_state": {"method": "r²SCAN", "program": "our DFT code", "energy_above_hull_meV_per_atom": 12, "magnetic_order": "none"}, "notes_on_the_results": {"notes": ["Aligned by the mean electrostatic potential, HSE06's valence-band top lies 0.55 eV below r²SCAN's, and its conduction-band bottom 0.10 eV above r²SCAN's, whose gap is 1.55 eV with the supercell's settings. Unless it is said below, a deep level stays put while those edges move, so its depth changes by that edge's shift.", "At the level (+1/0) the electron is localised on a single Zr (one with 7 S neighbours). Its energy is taken from the orbital that it fills, in the distorted cell with that orbital empty, since r²SCAN would spread it out, and moves with the conduction-band bottom from r²SCAN to HSE06. It isn't known whether the defect can turn negative, since no starting structure put a second electron into the first one's distortion.", "At a charge of +1, it has 6 S at 2.62 to 2.80 Å and 3 Cu at 3.24 to 3.29 Å, where La had 7 S at 2.87 to 3.14 Å and 3 Cu at 3.36 to 3.45 Å (of which 1 S is now 3.36 Å away). At a charge of 0 the defect has the localised electron. 57% of its orbital is on one Zr. The Zr's 7 bonds to S, of 2.62 to 3.36 Å, change by between −0.03 and +0.09 Å.", "At a charge of −3 it or the atoms near it can rearrange, but the best such structure that was found misses being stable by 0.24 eV where it comes nearest: it has 7 S at 2.63 to 3.06 Å and 3 Cu at 2.97 to 3.36 Å, where La had 7 S at 2.87 to 3.14 Å and 3 Cu at 3.36 to 3.45 Å, and lies 0.3 Å off the site.", "At a charge of 0 the defect can capture a hole from the valence-band top, which frees 1.66 eV. The atoms then move, by 1.9 amu^½ Å in mass-weighted distance, and give 0.21 eV to phonons, so the emission peaks at 1.45 eV. Of that relaxation, 0.11 eV is the correction for the cell's size, mostly for the ions' polarisation beyond it. The motion and its forces are only those within the cell. By the forces that set off that motion, the phonons' mean energy is 29 meV, and so the Huang–Rhys factor is 7.4. That makes the band 0.18 eV wide at half its height in the cold, and 0.26 eV at 300 K. The two states' parabolas cross 2.5 eV up, which is the classical barrier to capture without light. Any error in HSE06's gap passes into these energies. Stiff modes rule the phonons' mean energy, so the Huang–Rhys factor is a lower bound. In our tests in GaN, this method's emission peaks were 0.15 to 0.9 eV too low.", "Where Zr has a partly filled d or f shell, its levels are less sure, since r²SCAN misplaces such a shell. Much of the conduction-band bottom lies on La, whose 4f levels r²SCAN misplaces, so the defect's levels are less sure than usual.", "With the Fermi level less than 0.05 eV above the valence-band top its energy is below zero, so it would form until it had pushed the Fermi level back.", "Places off the site weren't searched at a charge of +1, and so small an ion may lie lower at one. Only the nearest neighbours are listed, so longer bonds may be left out.", "The remaining notes are on the crystal's structure and ground state.", "The crystal lies 12 meV per atom above another structure of this formula, one from our own calculations in space group Pnma."]}, "run_times": {"this_property": ["Our DFT code, r²SCAN single point (16 atoms, 36 k-points): 17 s on 4 vCPUs (AMD EPYC).", "Our DFT code, HSE06 single point (16 atoms, 36 k-points): 2.6 min on 16 vCPUs (AMD EPYC).", "Our DFT code, r²SCAN single point with band energies (16 atoms, 60 k-points, bands at 4 k-points): 18 s on 4 vCPUs (AMD EPYC).", "Our DFT code, r²SCAN DFPT Γ-point phonons, permittivity and Born charges with their ground state (16 atoms, 48 k-points, 5×5×5 k-mesh for the density and further k-points of its own for the field's response): 2.1 min on 16 vCPUs (AMD EPYC).", "pydefect, finite-size charge corrections, 29 runs: 2 to 3 s each on 4 vCPUs, summing to 62 s.", "Its runs, timed or not, include those on the perfect crystal, and any on an element, but not those behind its hull of competing phases."]}}